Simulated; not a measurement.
{"formula": "CoGa2F9", "space_group": "C2/m", "property": "effective masses", "method": {"name": "r²SCAN+U without spin–orbit coupling or phonons, as the bare bands' conductivity masses, averaged over each edge's carriers at 300 K", "program": "The DFT code and BoltzTraP2 26.3.1"}, "notes": ["A carrier's mass is the harmonic mean over directions.", "The distance to the next band is the least at one k-point, among the states within 0.1 eV of the edge.", "The moments are held in their order, which a real crystal may have lost at 300 K. Another order, even of nearly the same energy, can halve or double a heavy mass.", "Values are capped at 50 mₑ. A heavier mass is only rough, and the interpolation's noise can make it far too light.", "These masses can depend strongly on the U, and with the same U two codes differed by a quarter in one of our tests. Real carriers in such a crystal may hop as small polarons, which are left out.", "The remaining notes are on the crystal's structure and ground state.", "In our tests on five chlorides and bromides, the gap in r²SCAN with a U was up to 1.5 eV too narrow. We have tested no fluoride, whose gap may be several eV too narrow.", "r²SCAN+U can choose the wrong magnetic order, or give one to a crystal that really has none.", "With a U, an order of the d orbitals can distort a crystal far more than it really does."], "caution": "Some of these results are doubtful; see the notes after them.", "values": {"electron_mass_mₑ": "over 50", "electron_masses_by_direction_mₑ": {"along b": "over 50", "along c": "over 50", "along a": "over 50"}, "electron_density_of_states_mass_mₑ": 34, "effective_density_of_conduction_states_at_300_K_per_cm3": 5e+21, "distance_to_the_next_conduction_band_of_its_spin_eV": 0.0, "hole_mass_mₑ": 9.2, "hole_masses_by_direction_mₑ": {"along b": 3.1, "at 20° from [10−1]": "over 50", "along [101]": "over 50"}, "hole_density_of_states_mass_mₑ": 13, "effective_density_of_valence_states_at_300_K_per_cm3": 1.2e+21, "distance_to_the_next_valence_band_of_its_spin_eV": 0.38}, "structure": {"cell": {"a": 9.239, "b": 5.349, "c": 6.539, "beta": 90.27}, "sites": [["Co", "2a", 0, 0, 0], ["Ga", "4i", 0.3324, 0, 0.3348], ["F", "2d", 0, 0.5, 0.5], ["F", "4f", 0.25, 0.25, 0.5], ["F", "4i", 0.1554, 0, 0.1797], ["F", "8j", 0.0939, 0.2539, 0.8373]], "relaxed_in": "r²SCAN+U (U = 2.3 eV on Co)", "starting_structure": "a calculated one, made by putting other elements into a structure from the Materials Project or the Crystallography Open Database and relaxing it with the learned potential PET-OMat"}, "ground_state": {"method": "r²SCAN+U", "program": "dft", "energy_above_hull_meV_per_atom": 37, "magnetic_order": "antiferromagnetic"}, "notes_on_the_results": {"notes": ["Electrons: 150 mₑ along b, 1000 along c and 2600 along a, with a harmonic mean of 360. Their density-of-states mass, with all bands and valleys, is 34.2 mₑ. At the edge's own wavevector, the next band of its spin lies 0.04 eV higher. Among the states within 0.1 eV of the edge, that vertical distance falls to zero.", "Holes: 3.11 mₑ along b, 300 at 20° from [10−1] and 36000 along [101], with a harmonic mean of 9.23. Their density-of-states mass, with all bands and valleys, is 13.3 mₑ. At the edge's own wavevector, the next band of its spin lies 0.47 eV lower. Among the states within 0.1 eV of the edge, that vertical distance falls to about 0.38 eV.", "The gap of these bands, 2.47 eV, is well under HSE06's, 4.13, but HSE06 can overstate the gaps of such compounds, so either may be the nearer.", "The magnetic cell is twice as large as the crystal's primitive cell. That folds the bands, so the next band can be the same one, brought from another wavevector.", "The remaining notes are on the crystal's structure and ground state.", "The crystal's relaxation began in space group P-3m1 with 12 atoms in the primitive cell, and didn't keep that symmetry."], "on_the_method": {"known_error": "We have no test on magnets or on bands as narrow as its electrons' and holes', whose masses depend strongly on the functional and the U, and whose real carriers often hop as small polarons."}}, "run_times": {"this_property": ["r²SCAN+U single point with band energies, 4 runs (24 atoms, 120 k-points, spin-polarised): from 41 s (bands at 85 k-points) to 92 s (bands at 320 k-points) on 16 vCPUs (AMD EPYC), summing to 4.8 min.", "BoltzTraP2, band interpolation and Boltzmann transport (24 atoms, 10 bands, 341 irreducible k-points): 6 s on 4 vCPUs (AMD EPYC).", "Together these used 77 vCPU-minutes."]}}